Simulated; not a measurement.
{"formula": "C7H4CuN4O3", "space_group": "P-1", "property": "refractive index and optical absorption", "method": {"name": "r²SCAN+rVV10 by independent particles, moved to HSE06's gap, without excitons, local fields, phonons or spin–orbit coupling", "program": "dft", "known_error": "We have no test on magnets, and in our tests on 54 other crystals with direct gaps over 1.2 eV, it missed the refractive index measured below the gap by 3% on average."}, "notes": ["The onsets share the error of HSE06's gap. In our tests on nine magnetic oxides of copper, HSE06's gap was always wider than the measured one, by 1.4 eV on average.", "Coordinates of k are in the reciprocal axes of the conventional cell.", "The remaining notes are on the crystal's structure and ground state.", "Without a U, the gap in r²SCAN+rVV10 of a compound with moments on an open d shell can be several times too narrow.", "r²SCAN+rVV10 can choose the wrong magnetic order, or give one to a crystal that really has none."], "caution": "Some of these results are doubtful; see the notes after them.", "values": {"refractive_index_at_long_wavelengths": 1.82, "electronic_permittivity": 3.32, "refractive_index_at_589_nm": 1.88, "refractive_index_at_589_nm_by_polarisation": {"at 16° from a": 1.57, "at 29° from c": 1.92, "at 29° from b": 2.12}, "birefringence_at_long_wavelengths": 0.486, "birefringence_at_589_nm": 0.553, "abbe_number": null, "onset_of_direct_absorption_at_1_per_μm_eV": 2.55, "onset_above_band_gap_eV": 0.05, "onset_of_direct_absorption_at_10_per_μm_eV": 5.06, "direct_absorption_at_589_nm_per_μm": 0, "efficiency_of_an_ideal_solar_cell_0.5_μm_thick_by_direct_absorption_percent": 8.8}, "structure": {"cell": {"a": 6.629, "b": 8.549, "c": 8.308, "alpha": 112.26, "beta": 96.2, "gamma": 107.62}, "sites": [["Cu", "2i", 0.0923, 0.0737, 0.2385], ["C", "2i", 0.1289, 0.338, 0.8695], ["C", "2i", 0.2458, 0.5741, 0.7768], ["C", "2i", 0.2392, 0.5218, 0.9174], ["C", "2i", 0.2673, 0.4516, 0.2479], ["C", "2i", 0.3658, 0.6578, 0.0949], ["C", "2i", 0.3736, 0.6192, 0.2489], ["C", "2i", 0.4826, 0.2448, 0.5879], ["O", "2i", 0.1276, 0.8823, 0.6221], ["O", "2i", 0.2534, 0.007, 0.0463], ["O", "2i", 0.5225, 0.1824, 0.8838], ["N", "2i", -0.0388, 0.8165, 0.1751], ["N", "2i", 0.1791, 0.3144, 0.2526], ["N", "2i", 0.2552, 0.6207, 0.6626], ["N", "2i", 0.3609, 0.1341, 0.4526], ["H", "2i", 0.1641, 0.7792, 0.6254], ["H", "2i", 0.2654, -0.0124, 0.6772], ["H", "2i", 0.3344, 0.9345, 0.0703], ["H", "2i", 0.3577, 0.1039, 0.0279]], "relaxed_in": "r²SCAN+rVV10", "starting_structure": "a calculated one from the Materials Cloud three-dimensional crystals database, as copied in the data set Massive Atomic Diversity"}, "ground_state": {"method": "r²SCAN+rVV10", "program": "dft", "energy_above_hull_meV_per_atom": 337, "magnetic_order": "ferromagnetic", "kind_of_order_is_decided_in_this_method": false}, "notes_on_the_results": {"notes": ["Every transition is moved up by 1.78 eV, which makes the least direct gap 2.51 eV, as in HSE06. That is also its band gap, to within 0.02 eV.", "The transition across r²SCAN+rVV10's least direct gap, at the zone-boundary point k = (0, 0.5, −0.5), is forbidden or nearly so: its Kane energy 2|p|²/m is under 0.01 eV. The first transition at that point whose mean Kane energy is 1 eV or more lies 2.75 eV higher.", "Some polarisation reaches 1 per μm at 2.52 eV, but from 3.80 to 4.26 eV none does, and only at 4.39 eV do they all. The first polarisation lies at 47° from b and the last at 49° from a, 88° apart. In between, the strongest absorption falls back to 0.06 per μm, at 2.88 eV.", "Up to 10 eV, the mean ε₂, smoothed by 0.1 eV, has 6 peaks, of which the lowest in energy and the most prominent are 0.45 at 2.7 eV, 2.8 at 5.4 eV, 3.7 at 5.8 eV and 5.5 at 7.2 eV.", "The mean index rises by 0.1460 from 656 to 486 nm, for an Abbe number of 6.0, which doesn't count, since the crystal absorbs at or near those wavelengths.", "Sunlight (AM1.5G) offers 6.3 mA/cm² above the band gap of 2.49 eV, of which a film 500 nm thick on a mirror, with no reflection at its front, absorbs 4.4. With only the radiative loss of a perfect absorber with that gap, a film's efficiency would be 8.8%. That is as uncertain as the absorption near the edge.", "The shift exceeds the gap that it corrects, so the strength of the absorption near the edge is uncertain. Where that absorption is strong, the index is uncertain too, even at long wavelengths. In a magnet one shift for all transitions is crude, and those within an ion's own shell, which colour many such crystals, are missing. Local fields would lower the index and the absorption most for light polarised perpendicular to its chains.", "A weaker band lies below the main absorption, and the onset at 1 per μm may be either's.", "The remaining notes are on the crystal's structure and ground state.", "The magnetic order is undecided, since the lowest states are too close to rank with confidence."]}, "run_times": {"this_property": ["HSE06 single point with band energies (38 atoms, 24 k-points, bands at 4 k-points, spin-polarised): 52 s on 16 vCPUs (AMD EPYC).", "r²SCAN+rVV10 single point with independent-particle optics (38 atoms, 120 k-points, 186 bands, k·p interpolation between the k-points, spin-polarised): 96 s on 16 vCPUs (AMD EPYC).", "r²SCAN+rVV10 single point with independent-particle optics (38 atoms, 120 k-points, 1 k-point for the optics, 47 empty bands, spin-polarised): 2.2 min on 16 vCPUs (AMD EPYC).", "Together these used 74 vCPU-minutes."]}}